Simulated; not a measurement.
{"material": "amorphous SiO₂/largely crystalline HfO₂ with an oxide layer of 75% Ce and 25% Gd", "family": "dipole layers between amorphous silica and largely crystalline hafnia", "design": {"dopant": "Ce", "codopant": "Gd", "share": 25}, "added_cations_1e14_per_cm2": {"Ce": 5.44, "Gd": 1.81}, "method": "Learned potentials made this structure. NEP89 quenched the two films, and PET-MAD relaxed them, and then, with every mass set to 25 u, melted the middle of the stack at 5000 K, held it at 3200 K for 4.5 ps, cooled it to 1400 K in 9 ps and then to 100 K, and relaxed it. r²SCAN in VASP at 420 eV (PAW, Γ point, dipole correction) then relaxed it for up to 12 steps, towards 0.12 eV/Å. Atoms tagged 0 stayed where the potentials put them, and those tagged 2 moved as one body. A threshold shift is the vacuum step of a blank, which is the same stack with a layer of HfO₂, less this stack's. The learned potential is poor for open 4f shells, so it melted Y in place of Gd, and only the DFT relaxation tells the two apart. There Gd is trivalent, with its 4f electrons held in the core, so their levels are left out of the gap. Our DFT code has no PAW file of Eu, Gd or Yb with 4f in the core, so VASP calculated these cells. The undoped ones are our DFT code's.", "check_against_measurements": "This method missed its check: for six elements, differences between mean shifts were 0.32 V off, where 0.25 was allowed and predicting no change gives 0.44. That supports a large change's direction, and not its size. The other quantities are unchecked. No measured shift was compared for Ce. Measured with Gd alone, in other stacks: about −0.35 V from a cap of unknown dose, though +0.11 V without the gate's silicon overlayer (Caraveo-Frescas et al., Applied Physics Letters, 2012).", "limits": "There is no silicon channel, gate metal or fixed charge, and the layer was put at the interface by hand. The potentials have no explicit long-range electrostatics. PET-MAD's energies favour large dipoles more than r²SCAN's do, so it probably exaggerates differences between layers. The slab's free faces can set its gap. The melt's height is fixed by an assumed volume for each oxide, which the added thickness mostly repeats.", "note": "This is one small glass. Its step scatters from glass to glass by 0.6 to 1.2 V, depending on the layer, so only the mean of many is a prediction. A state's shares are of its weight inside VASP's PAW spheres, and another division would give other shares.", "zero_of_the_shifts": "The blank only adds HfO₂ to HfO₂, which should shift nothing, yet its vacuum step lies 0.26 ± 0.05 V from that of the stack with no layer, for an unknown cause. So the zero of these shifts is unsure by about that much, and those from the blank were mostly more negative than the measured ones.", "threshold_shift_of_all_cells_V": {"mean": -0.508, "standard_error": 0.065, "cells": 121, "mean_from_the_stack_with_no_layer": -0.233}, "r2SCAN": {"vacuum_step_hafnia_less_silica_eV": -0.745, "slab_gap_eV": 0.936, "highest_filled_state_shares": {"O": 0.92, "Si": 0.01, "Hf": 0.01, "Ce": 0.05, "Gd": 0.01}, "lowest_empty_state_shares": {"O": 0.01, "Si": 0.0, "Hf": 0.0, "Ce": 0.99, "Gd": 0.0}, "threshold_shift_V": -0.546, "largest_force_left_eV_per_angstrom": 0.345, "dopants": {"Ce": {"effective_coordination_number": 4.73, "oxygen_bond_angstrom": 2.218, "share_of_its_oxygens_on_Si": 0.61, "share_of_its_oxygens_on_Hf": 0.26}, "Gd": {"effective_coordination_number": 5.91, "oxygen_bond_angstrom": 2.348, "share_of_its_oxygens_on_Si": 0.45, "share_of_its_oxygens_on_Hf": 0.36}}, "Si_O_Si_bridges": 38, "oxygens_on_one_Si": 20, "O_O_bonds": 0}, "structure_from_the_learned_potentials": {"cell_angstrom": [10.5, 10.5, 29.0], "elements": "O Si O Si O O O Si Si Si Si O O O O O O O Si O O O O O O O O Si Si O O O Si Si Si Si O O O O O Si O Si Si O O Si O O O Si Si Si O O Si O O O O O O O O O O Si Si O O Si O O O Hf Hf O O O O Hf Hf O O Hf O O O Hf Hf O Hf O O O O O O Hf Hf Hf O Hf Hf O O O O O O O O O Hf Hf Hf O O O O Hf Hf O O O Hf O O Hf O Hf Hf O Hf O O O O Hf O O O O O O Ce O O Gd O Ce O O O O O O O Ce Ce O O Gd Ce Ce O", "tags": "00011100100010000111001100100010110000110000111000011111110011111011111012211122112222122111112111222211121111111112222122222211112121212212222211111111111111111111111", "positions_angstrom": [[5.39, 8.342, 5.636], [2.246, 3.444, 5.72], [2.34, 6.485, 7.704], [3.817, 7.699, 10.98], [8.857, 5.302, 10.341], [4.018, 10.234, 14.281], [1.194, 2.421, 5.002], [0.856, 8.887, 6.218], [7.642, 4.306, 9.936], [4.861, 2.137, 6.334], [2.404, 6.354, 6.075], [0.125, 1.775, 7.328], [10.15, 9.855, 9.937], [1.341, 10.381, 5.781], [5.27, 7.155, 7.952], [6.27, 3.005, 6.346], [5.158, 4.375, 8.195], [3.059, 3.548, 9.836], [3.082, 8.983, 13.745], [5.983, 5.28, 13.359], [3.773, 2.955, 5.428], [7.704, 4.504, 8.23], [8.37, 9.898, 14.783], [4.25, 3.767, 12.379], [3.962, 6.274, 5.706], [1.108, 8.76, 7.816], [2.54, 7.6, 9.996], [6.443, 4.4, 7.199], [5.823, 9.786, 6.25], [7.312, 9.922, 5.661], [7.682, 0.238, 10.271], [1.628, 7.661, 5.48], [5.218, 4.988, 11.953], [7.757, 1.453, 11.402], [0.986, 2.712, 8.308], [5.941, 8.342, 8.807], [6.418, 5.698, 6.207], [5.719, 9.681, 7.878], [3.631, 8.767, 12.163], [2.515, 10.209, 9.951], [4.353, 1.982, 7.886], [0.433, 1.247, 5.824], [5.031, 0.62, 5.776], [8.786, 10.09, 6.214], [1.027, 0.287, 10.305], [5.059, 8.483, 10.156], [4.315, 6.266, 11.47], [1.553, 7.498, 8.718], [9.752, 8.802, 5.951], [9.444, 0.815, 5.362], [1.853, 4.984, 5.385], [5.196, 2.121, 16.709], [10.417, 5.188, 9.919], [7.293, 5.712, 14.194], [6.27, 1.186, 12.105], [7.225, 5.122, 15.717], [8.272, 8.315, 14.921], [5.333, 2.334, 10.03], [0.121, 3.906, 8.955], [8.699, 10.322, 7.829], [7.564, 8.427, 9.19], [6.308, 4.83, 10.726], [7.952, 2.814, 10.491], [0.275, 6.644, 9.262], [1.176, 1.738, 9.555], [2.088, 3.343, 7.319], [0.726, 4.908, 11.305], [8.589, 9.786, 9.341], [4.394, 3.196, 9.027], [0.946, 0.839, 11.798], [8.839, 1.281, 12.524], [5.295, 6.881, 6.35], [8.0, 7.87, 16.448], [7.967, 0.776, 23.994], [7.638, 9.526, 22.18], [5.101, 6.191, 19.831], [10.113, 2.43, 19.809], [1.166, 7.808, 20.284], [10.407, 0.781, 23.943], [5.11, 9.532, 21.984], [3.569, 5.93, 17.505], [2.268, 4.423, 18.594], [1.276, 4.276, 22.469], [2.716, 4.275, 23.995], [5.157, 7.781, 23.942], [9.112, 6.026, 23.569], [0.986, 2.527, 18.308], [7.966, 4.276, 23.998], [2.389, 2.526, 22.181], [10.286, 7.098, 16.64], [7.749, 7.763, 18.487], [3.944, 1.293, 17.331], [7.606, 4.467, 17.558], [6.458, 0.906, 20.368], [2.717, 0.775, 23.995], [2.06, 5.255, 13.584], [3.552, 1.302, 12.13], [1.063, 0.844, 20.365], [7.639, 2.527, 22.182], [3.861, 6.025, 23.57], [3.862, 9.524, 23.569], [6.526, 4.278, 22.47], [6.336, 1.168, 16.043], [9.989, 5.813, 19.869], [10.461, 9.479, 19.695], [2.389, 9.526, 22.181], [5.953, 4.312, 20.339], [6.378, 7.791, 20.364], [9.81, 7.709, 14.694], [8.754, 2.917, 17.021], [0.925, 4.253, 20.316], [8.966, 6.008, 17.927], [5.945, 3.009, 17.925], [8.661, 5.162, 13.498], [5.231, 2.467, 19.896], [1.275, 0.776, 22.47], [9.112, 2.527, 23.571], [10.407, 4.281, 23.939], [10.361, 2.533, 21.985], [0.859, 5.998, 18.378], [7.967, 7.776, 23.994], [1.276, 7.776, 22.467], [9.112, 9.526, 23.57], [2.716, 7.775, 23.993], [10.36, 9.535, 21.983], [10.36, 6.035, 21.984], [5.463, 9.634, 19.823], [9.06, 7.666, 20.049], [9.297, 0.717, 19.13], [2.39, 7.572, 18.58], [2.389, 6.025, 22.18], [2.496, 1.014, 18.727], [6.526, 7.776, 22.469], [4.009, 0.559, 19.915], [6.526, 0.776, 22.468], [4.223, 8.172, 19.108], [7.639, 6.025, 22.183], [10.408, 7.781, 23.94], [6.85, 9.569, 18.355], [3.862, 2.525, 23.571], [5.111, 2.532, 21.986], [5.156, 4.28, 23.942], [5.157, 0.778, 23.941], [5.11, 6.035, 21.985], [0.947, 2.618, 13.828], [1.699, 7.599, 16.643], [0.127, 5.898, 13.361], [10.282, 1.038, 15.85], [0.192, 5.391, 15.543], [10.434, 0.367, 13.692], [4.669, 2.997, 15.434], [5.04, 1.494, 13.862], [3.377, 2.967, 19.392], [6.451, 6.112, 18.336], [3.162, 5.835, 19.809], [1.742, 9.644, 18.541], [7.298, 7.36, 14.037], [2.2, 3.979, 16.583], [1.514, 9.271, 13.73], [4.497, 0.464, 10.478], [0.298, 3.05, 15.922], [9.752, 8.759, 17.916], [3.516, 7.596, 14.509], [8.34, 0.498, 16.902], [3.069, 5.788, 15.488], [2.123, 3.068, 11.952], [8.879, 4.078, 19.6]]}, "structure_after_r2SCAN": {"cell_angstrom": [10.5, 10.5, 29.0], "elements": "O Si O Si O O O Si Si Si Si O O O O O O O Si O O O O O O O O Si Si O O O Si Si Si Si O O O O O Si O Si Si O O Si O O O Si Si Si O O Si O O O O O O O O O O Si Si O O Si O O O Hf Hf O O O O Hf Hf O O Hf O O O Hf Hf O Hf O O O O O O Hf Hf Hf O Hf Hf O O O O O O O O O Hf Hf Hf O O O O Hf Hf O O O Hf O O Hf O Hf Hf O Hf O O O O Hf O O O O O O Ce O O Gd O Ce O O O O O O O Ce Ce O O Gd Ce Ce O", "tags": "00011100100010000111001100100010110000110000111000011111110011111011111012211122112222122111112111222211121111111112222122222211112121212212222211111111111111111111111", "positions_angstrom": [[5.39, 8.342, 5.636], [2.246, 3.444, 5.72], [2.34, 6.485, 7.704], [3.816, 7.752, 10.964], [8.856, 5.354, 10.298], [4.297, 10.406, 14.144], [1.194, 2.421, 5.002], [0.856, 8.887, 6.218], [7.656, 4.344, 9.922], [4.861, 2.137, 6.334], [2.404, 6.354, 6.075], [0.125, 1.775, 7.328], [10.164, 9.872, 9.944], [1.341, 10.381, 5.781], [5.27, 7.155, 7.952], [6.27, 3.005, 6.346], [5.158, 4.375, 8.195], [3.07, 3.572, 9.812], [3.312, 9.134, 13.756], [6.016, 5.578, 13.296], [3.773, 2.955, 5.428], [7.704, 4.504, 8.23], [8.306, 10.271, 14.761], [4.333, 3.873, 12.449], [3.962, 6.274, 5.706], [1.108, 8.76, 7.816], [2.517, 7.644, 10.011], [6.443, 4.4, 7.199], [5.823, 9.786, 6.25], [7.312, 9.922, 5.661], [7.694, 0.281, 10.262], [1.628, 7.661, 5.48], [5.257, 5.095, 11.936], [7.824, 1.504, 11.383], [0.986, 2.712, 8.308], [5.941, 8.342, 8.807], [6.418, 5.698, 6.207], [5.719, 9.681, 7.878], [3.686, 8.848, 12.127], [2.541, 10.229, 9.952], [4.353, 1.982, 7.886], [0.433, 1.247, 5.824], [5.031, 0.62, 5.776], [8.786, 10.09, 6.214], [1.048, 0.296, 10.312], [5.053, 8.504, 10.135], [4.282, 6.301, 11.426], [1.553, 7.498, 8.718], [9.752, 8.802, 5.951], [9.444, 0.815, 5.362], [1.853, 4.984, 5.385], [5.282, 2.624, 16.556], [10.418, 5.207, 9.91], [7.377, 6.055, 14.063], [6.357, 1.289, 12.132], [7.324, 5.474, 15.585], [8.276, 8.678, 14.82], [5.346, 2.344, 10.032], [0.121, 3.906, 8.955], [8.699, 10.322, 7.829], [7.558, 8.448, 9.215], [6.328, 4.881, 10.714], [7.98, 2.86, 10.473], [0.271, 6.659, 9.246], [1.197, 1.75, 9.56], [2.088, 3.343, 7.319], [0.725, 4.993, 11.305], [8.595, 9.804, 9.346], [4.407, 3.193, 9.02], [0.994, 0.854, 11.803], [8.974, 1.331, 12.432], [5.295, 6.881, 6.35], [8.081, 8.129, 16.313], [8.092, 1.23, 23.772], [7.764, 9.98, 21.959], [5.207, 6.638, 19.633], [10.253, 2.889, 19.623], [1.27, 8.222, 20.049], [10.533, 1.235, 23.722], [5.235, 9.986, 21.763], [3.657, 6.296, 17.231], [2.381, 4.881, 18.341], [1.402, 4.73, 22.248], [2.841, 4.728, 23.774], [5.282, 8.234, 23.721], [9.238, 6.48, 23.348], [1.087, 2.975, 18.079], [8.092, 4.73, 23.776], [2.515, 2.98, 21.96], [10.377, 7.53, 16.497], [7.856, 8.196, 18.346], [3.991, 1.773, 17.052], [7.749, 4.918, 17.462], [6.554, 1.35, 20.155], [2.842, 1.229, 23.774], [2.07, 5.598, 13.615], [3.588, 1.425, 12.084], [1.207, 1.331, 20.155], [7.764, 2.981, 21.961], [3.986, 6.479, 23.349], [3.987, 9.978, 23.348], [6.652, 4.731, 22.249], [6.367, 1.664, 15.801], [10.154, 6.288, 19.684], [10.572, 9.918, 19.494], [2.514, 9.98, 21.96], [6.073, 4.759, 20.129], [6.494, 8.239, 20.148], [9.873, 8.249, 14.512], [8.863, 3.335, 16.899], [1.065, 4.708, 20.095], [9.075, 6.459, 17.841], [6.083, 3.413, 17.782], [8.709, 5.568, 13.265], [5.317, 2.912, 19.722], [1.401, 1.23, 22.248], [9.238, 2.98, 23.35], [10.533, 4.735, 23.718], [10.487, 2.987, 21.764], [0.971, 6.435, 18.14], [8.093, 8.23, 23.773], [1.402, 8.23, 22.246], [9.237, 9.98, 23.348], [2.842, 8.228, 23.772], [10.486, 9.989, 21.762], [10.486, 6.489, 21.763], [5.56, 10.074, 19.619], [9.189, 8.134, 19.885], [9.422, 1.167, 19.0], [2.509, 8.015, 18.339], [2.514, 6.478, 21.959], [2.59, 1.466, 18.516], [6.652, 8.23, 22.248], [4.135, 1.007, 19.641], [6.651, 1.229, 22.247], [4.346, 8.601, 18.891], [7.765, 6.479, 21.962], [10.533, 8.235, 23.719], [6.954, 9.999, 18.161], [3.987, 2.979, 23.35], [5.237, 2.986, 21.765], [5.282, 4.734, 23.721], [5.283, 1.231, 23.72], [5.236, 6.488, 21.764], [1.121, 2.787, 13.714], [1.702, 8.17, 16.512], [0.22, 6.308, 13.29], [10.356, 1.4, 15.762], [-0.023, 5.786, 15.403], [10.517, 0.384, 13.757], [4.79, 3.613, 15.352], [5.07, 1.822, 13.78], [3.491, 3.419, 19.132], [6.566, 6.53, 18.164], [3.277, 6.283, 19.55], [1.843, 10.102, 18.376], [7.335, 7.709, 13.911], [2.236, 4.414, 16.332], [1.759, 9.453, 13.807], [4.53, 0.471, 10.521], [0.362, 3.444, 15.772], [9.784, 9.226, 17.734], [3.831, 7.789, 14.509], [8.381, 0.95, 16.824], [3.635, 5.782, 15.203], [2.062, 3.115, 11.846], [9.024, 4.527, 19.426]]}, "run_times": ["melt and quench of 2 cells with the learned potential PET-MAD, 64 runs (167 atoms): 2,707 to 6,148 s each on 4 vCPUs (AMD EPYC, Intel Xeon).", "r²SCAN relaxation in VASP, 127 runs (167 atoms): 1,610 to 22,745 s each on 16 vCPUs (AMD EPYC, Intel Xeon).", "HSE06 single point in VASP, 4 runs (167 atoms): 1,684 to 2,945 s each on 16 vCPUs (AMD EPYC, Intel Xeon).", "r²SCAN relaxation in VASP, with no result as it passed its time limit: 24,004 s on 16 vCPUs (Intel Xeon)."]}